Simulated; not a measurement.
{"formula": "Cu2TeBr6", "space_group": "R-3", "property": "band gap under pressure", "method": {"name": "r²SCAN+rVV10, from cells of slightly less and more volume with the shape and atoms relaxed, at 0 K", "program": "dft", "known_error": "In our tests of r²SCAN on nine mostly stiff crystals without moments, the gap's dE/d ln V was on average 1.0 eV from the measured one and its dE/dP 7 meV per GPa, though a soft crystal's error per GPa can be many times that."}, "notes": ["Its molecules, chains or layers are only weakly bound to one another, so the modulus, and any slope per GPa, is rough.", "The slopes leave out spin–orbit coupling, which can change them.", "The remaining notes are on the crystal's structure and ground state.", "r²SCAN binds monovalent Cu in halides too weakly against divalent Cu and the metal, by 0.3 to 0.5 eV for each Cu atom in our tests against measurement. So it makes the real CuCl, CuBr and CuI unstable, and halides with less Cu too stable.", "r²SCAN+rVV10 puts Cu's and Ag's filled d levels too high, so such a compound's gap is typically 1 to 2 eV too narrow, and can close.", "With spin–orbit coupling a gap in r²SCAN+rVV10 is usually too narrow, so it needn't be nearer the real one than the gap without."], "caution": "Some of these results are doubtful; see the notes after them.", "values": {"gap_slope_with_pressure_meV_per_GPa": 0.4, "gap_slope_with_log_volume_eV": -0.01, "least_direct_gap_slope_with_log_volume_eV": -0.46, "hydrostatic_bulk_modulus_GPa": 18.6}, "structure": {"cell": {"a": 6.763, "c": 18.889}, "sites": [["Cu", "6c", 0, 0, 0.2571], ["Te", "3a", 0, 0, 0], ["Br", "18f", 0.0154, 0.3406, 0.0841]], "relaxed_in": "r²SCAN+rVV10", "starting_structure": "a calculated one, made by putting other elements into a structure from the Materials Project or the Crystallography Open Database and relaxing it with the learned potential PET-OMat"}, "ground_state": {"method": "r²SCAN+rVV10", "program": "dft", "energy_above_hull_meV_per_atom": 39, "band_gap_eV": 1.41, "band_gap_with_spin_orbit_eV": 1.23, "magnetic_order": "none"}, "notes_on_the_results": {"notes": ["With 2% less and more volume (steps of 0.02 in ln V), and the shape and atoms relaxed, the pressure changes by +0.40 and −0.34 GPa, which is a bulk modulus of 18.6 GPa. Each 1% of volume changes a by 0.22% and c by 0.56%.", "The r²SCAN+rVV10 gap changes by 0 meV when squeezed and by 0 meV when stretched, so dE/d ln V is −0.01 eV and dE/dP is 0.4 meV per GPa.", "The least direct gap changes by +10 meV when squeezed and by −9 meV when stretched, so its dE/d ln V is −0.46 eV and its dE/dP is 24.7 meV per GPa.", "A slope of under 1 eV in the volume is within the method's error, so even its sign is unsure."]}, "run_times": {"this_property": ["r²SCAN+rVV10 relaxation in a fixed cell, 5 runs (9 atoms, 196 k-points): from 9 s (1 step) to 14 s (4 steps) on 16 vCPUs (Intel Xeon), summing to 57 s.", "r²SCAN+rVV10 single point with band energies, 3 runs (9 atoms, 50 k-points): from 18 s (bands at 42 k-points) to 19 s (bands at 41 k-points) on 4 vCPUs (Intel Xeon), summing to 56 s.", "Together these used 19 vCPU-minutes."]}}